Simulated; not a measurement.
{"title": "H₂O breaking the Ge–N back bond of (*N)₂GeF₂, on β-Si₃N₄(0001) with 6.0 NH₂ and 6.0 NH per nm² (after 1 HF)", "sort": "cleavage of a back bond", "process": "chemical etching, by neutral molecules or atoms in a vacuum, with no ions, light or solvent", "equation": "(*N)₂GeF₂ + H₂O(g) → (*N)GeF₂(OH) + *NH", "notation": "A star marks an atom that is bound to the rest of the solid, a dot a dangling bond, and (g) one molecule or atom in the gas.", "surface": "β-Si₃N₄(0001) with 6.0 NH₂ and 6.0 NH per nm². Ge took the place of the reacting Si atom. On the reacting Ge atom, F took the place of NH₂. The surface had already been through (*N)₂(*NH)GeF + HF(g) → (*N)₂GeF₂···*NH₂. Each earlier step gave the lowest such product that a search found, whatever its barrier. The reacting atom also has a dative bond to *NH₂, which the step's equation leaves out.", "molecules": ["H₂O, water"], "series": [{"series": "A molecule breaks one of a surface atom's bonds (the proton's relay: none; the surface: β-Si₃N₄(0001) with 6.0 NH₂ and 6.0 NH per nm²; the site: 1; the bond: to *N (a back bond); the atom's end groups: F₂; the atom's bonds to the solid: 2; the earlier steps: 1 × HF; the reacting element: Ge)", "what_changes": "the etchant", "here": "H₂O"}, {"series": "A molecule breaks one of a surface atom's bonds (the etchant: H₂O; the proton's relay: none; the surface: β-Si₃N₄(0001) with 6.0 NH₂ and 6.0 NH per nm²; the site: 1; the bond: to *N (a back bond); the atom's end groups: F₂; the atom's bonds to the solid: 2; the earlier steps: 1 × HF)", "what_changes": "the reacting element", "here": "Ge"}, {"series": "A molecule breaks one of a surface atom's bonds (the etchant: H₂O; the proton's relay: none; the surface: β-Si₃N₄(0001) with 6.0 NH₂ and 6.0 NH per nm²; the site: 1; the atom's end groups at first: F; the reacting element: Ge; the kind of bond: one to the solid; the earlier steps' gas: HF)", "what_changes": "the number of earlier steps on that atom", "here": "1, (*N)₂GeF₂, bond to *N (a back bond)"}], "method": {"slab": "The slab was cut from the bulk crystal, with five atomic planes. Its lowest layers are held at the bulk's places, and their cut bonds are capped with H. Its top was annealed with the learned potential PET-MAD-S 1.6, and r²SCAN+rVV10 then chose among several forms. For this record DFT relaxed all but the 60 held atoms of the slab's 159 (GeSi₄₄N₆₈H₄₄F₂), in a periodic cell of 13.16 by 13.16 Å at 120° (1.50 nm²) that is 25 Å high. The cell's sides and the held atoms' places were set beforehand, with our DFT code, another plane-wave PAW code.", "dft": "Plane-wave PAW DFT in VASP 6.6.1, with a cutoff of 500 eV, the Γ point alone, Gaussian smearing of 0.01 eV and a dipole correction. Each gas is one molecule in a box, at the same cutoff. The PAW datasets are VASP's F_GW_new, Ge_d, H_GW, N_GW_new, O_GW_new and Si, whose projectors are applied in real space on slabs. Structures were converged on r²SCAN+rVV10's own forces, to 0.03 eV/Å unless a doubt says otherwise, by our optimiser, in which a learned potential only chooses the next point. A few later relaxations took BFGS steps instead. Each energy is then a single point from a fresh start, with its total moment held at a whole number. Where a closed shell on a slab had orbitals that polarise easily, or a narrow gap, a start with opposed moments was tried too, and a triplet if that won, if the gap was narrow or, in r²SCAN+rVV10, if one atom had filled and empty levels close together. A molecule with a small gap was tried at other total moments. Other methods began from r²SCAN+rVV10's moments, and on a slab kept an open shell's total. The lowest state is given, and that search can miss a lower one. The values in HSE06-D3(BJ), rev-vdW-DF2 and RPBE are such single points on r²SCAN+rVV10's structures, and not those methods' own minima or saddles. RPBE has no dispersion term, so can put a state that dispersion binds, as it does a large adsorbed molecule, far too high. Short launches in RPBE start each run, seed its spins, and print the charges of r²SCAN+rVV10's orbitals, which they then hold still. Their energies and forces, of which VASP can warn, aren't used. HSE06's exact exchange is on VASP's coarser grid (PRECFOCK = Fast), which by an estimate puts about 1% of such cases off by 0.02 to 0.05 eV, or over 10% of a small value.", "search": "Paths were searched with the potential PET-MAD (PET-MAD-S 1.6, learned from r²SCAN without spin), with D3(BJ) added. From 2 choices of reacting atoms it relaxed 160 poses with the bonds half made, tried to climb from 11 of them to saddles, and drove the bonds from 16 other starts, and found 23 paths, repeats included. 4 of the lowest paths were then tried in DFT. The record gives one that runs downhill from the gas if there is one, and otherwise the lowest, preferring those without side reactions. Each saddle has a negative curvature in DFT, and was followed down on both sides. A lower path, or another reaction altogether, may exist. Any barrier between the gas and the path's start wasn't searched for in DFT. Beside those counts, a second search from 26 new starts, with another learned potential, offered DFT one further path. The path that is given came from it. The lowest product was also sought by a second search, from new starts. Adsorbed forms were then sought again, by 114 relaxations on PET-MAD, this time also keeping those in which a proton passes to a base. DFT relaxed none of the new forms.", "zero_point_terms": "They are harmonic, from the vibrations of 13 atoms at and around the reacting bonds, with all the others held. DFT's are from central differences of 0.03 Å, which soften the turning of an X–H, so that a free H₂'s or HF's reads up to about 200i cm⁻¹. "}, "known_errors": ["Where 17 saddles from the same search were set against experiments, mostly for small molecules on silicon and metals, r²SCAN+rVV10's energy from the gas was off by 0.38 eV on average (70% of their mean size), and too low in 16. Against seven measured activation energies of eliminations from silanes, halodisilanes and germanes in the gas, r²SCAN+rVV10 with zero-point terms was off by 0.18 eV on average (8%), and missed our mark on the changes between like reactions (0.28 eV off, or about 100% of their mean size). On those molecules ωB97M-V (7%) and CCSD(T) (5%) met our marks. The highest step of one atom's removal didn't predict the measured activation energies of eight whole etches of Si and SiO₂, and missed our mark. Three of those, all by halogens or their atoms, had a stage for which no path to a stable product was found, and the other five were off by 0.8 eV on average (about 80%). These checks, and any counts of repeated searches, are from calculations in our DFT code, another code. The quickest 26 of 28 steps that were searched afresh in both codes had the same sort of outcome, though in one a search found only a part of the path. Their r²SCAN+rVV10 barriers and other energies differed by a mean 0.018 eV (under 2%), and by at most 0.05 eV but for two reaction energies (0.13 and 0.28 eV), whose searches probably found different products. The other 2 weren't compared.", "In a random 44 steps with a whole barrier, a harder search from another seed moved that by a mean 0.04 eV (3%), and lowered no highest saddle by over 0.05 eV, but in two it found only a barrier 0.3 or 0.5 eV (5 or 48%) higher. Of eight with a partial or stray path, it lowered one by 1.05 eV (75% of those barriers' mean). Of 11 with no barrier, it gave a saddle in one. ", "Energies are electronic ones, extrapolated to no smearing, with no zero-point, thermal or entropy terms and no spin–orbit coupling. They hold for this slab and coverage, and the slab's size wasn't varied for this case.", "A lower adsorbed form may still lie nearby. ", "A surface that earlier steps prepared may not be in its lowest form. "], "doubts": ["The crystal's own narrow channels run straight through the slab, to its held back.", "Some of these results are doubtful; see the notes after them."], "reacting_bonds": {"mechanism_searched": "The reacting Ge atom gains OH, and the N atom from which it parts gains H.", "site_and_mechanism": "directly", "bonds_to_form": ["Ge85–O160", "N79–H161"], "bonds_to_break": ["O160–H161", "Ge85–N79"]}, "outcome": "One saddle was found on the path.", "values": [{"quantity": "barrier", "definition": "The energy of the saddle less that of the adsorbed complex. The path itself starts 0.52 eV above the latter, and no barrier between those two was calculated.", "eV": {"r²SCAN+rVV10": 1.16, "HSE06-D3(BJ)": 1.32, "rev-vdW-DF2": 1.16, "RPBE": 1.62}, "agreement": "The slab's 3 methods with dispersion span 0.16 eV, or 14% of r²SCAN+rVV10's value.", "zero_point_term_to_add_eV": {"r²SCAN+rVV10": -0.08}}, {"quantity": "saddle's energy from the gas", "definition": "The energy of the saddle less that of the reactants apart. It's negative where the saddle lies below the gas's level.", "eV": {"r²SCAN+rVV10": 0.49, "HSE06-D3(BJ)": 0.7, "rev-vdW-DF2": 0.56, "RPBE": 1.37}, "agreement": "The slab's 3 methods with dispersion agree on the sign, and span 0.21 eV, or 43% of r²SCAN+rVV10's value. RPBE, without dispersion, has the same sign as r²SCAN+rVV10.", "zero_point_term_to_add_eV": {"r²SCAN+rVV10": 0.03}}, {"quantity": "reverse barrier", "definition": "The energy of the saddle less that of the path's end.", "eV": {"r²SCAN+rVV10": 0.88, "HSE06-D3(BJ)": 0.93, "rev-vdW-DF2": 0.86, "RPBE": 1.15}, "agreement": "The slab's 3 methods with dispersion span 0.07 eV, or 8% of r²SCAN+rVV10's value.", "zero_point_term_to_add_eV": {"r²SCAN+rVV10": -0.09}}, {"quantity": "adsorption energy", "definition": "The energy of the adsorbed complex less that of the reactants apart. It's negative where the gas binds, before it reacts. Only places near the reacting sites were searched.", "eV": {"r²SCAN+rVV10": -0.67, "HSE06-D3(BJ)": -0.62, "rev-vdW-DF2": -0.6, "RPBE": -0.25}, "agreement": "The slab's 3 methods with dispersion agree on the sign, and span 0.07 eV, or 10% of r²SCAN+rVV10's value. RPBE, without dispersion, has the same sign as r²SCAN+rVV10.", "zero_point_term_to_add_eV": {"r²SCAN+rVV10": 0.1}}, {"quantity": "reaction energy", "definition": "The energy of the path's end less that of the reactants apart. It's negative where the step releases energy. The product is the minimum in which this path ends, and may not be the lowest.", "eV": {"r²SCAN+rVV10": -0.39, "HSE06-D3(BJ)": -0.22, "rev-vdW-DF2": -0.3, "RPBE": 0.22}, "agreement": "The slab's 3 methods with dispersion agree on the sign, and span 0.17 eV, or 44% of r²SCAN+rVV10's value. RPBE, without dispersion, has the opposite sign to r²SCAN+rVV10.", "zero_point_term_to_add_eV": {"r²SCAN+rVV10": 0.11}}, {"quantity": "reaction energy to the lowest product found", "definition": "The same equation's energy, to the lowest product found, which was built from another form of it by exchanging the places of unlike groups on one or two atoms, and relaxed by DFT. No path to that product was calculated. This case's series take this value. Its route or site: directly. In it N79 is bonded to H161, Si43 and Si67; Ge85 is bonded to F157, F158, O160, N94, N148 and N99; O160 is bonded to H162 and Ge85; H161 is bonded to N79. The lowest product also has Ge85–N148 formed, which its energy includes.", "eV": {"r²SCAN+rVV10": -0.72, "HSE06-D3(BJ)": -0.54, "rev-vdW-DF2": -0.64, "RPBE": -0.44}, "agreement": "The slab's 3 methods with dispersion agree on the sign, and span 0.18 eV, or 25% of r²SCAN+rVV10's value. RPBE, without dispersion, has the same sign as r²SCAN+rVV10."}], "rate_constants": {"about": "log₁₀ of rates in s⁻¹ over one saddle at one site, by harmonic transition-state theory. Each takes its method's energies, and r²SCAN+rVV10's quantum vibrations of the atoms that the zero-point terms cover, with those under 50 cm⁻¹ raised to that. The spread is that of the methods with dispersion. It isn't the whole error, since tunnelling, other paths, anharmonic motion and the other atoms' entropy are left out. None is given where a barrier is too low for the theory, or from a molecule that the method binds by under 3kT. They haven't been checked against measurements, and aren't rates of growth or etching.", "tables": [{"of": "From the gas over the saddle. It's for a free site and an ideal gas at 1 Torr, and holds while adsorbed molecules mostly desorb again. None is given where they would mostly fill the site.", "rates": [{"celsius": 25, "log10_per_second": {"r²SCAN+rVV10": -6.6, "HSE06-D3(BJ)": -10.1, "rev-vdW-DF2": -7.8, "RPBE": -21.5}, "spread_in_decades": 3.5}, {"celsius": 250, "log10_per_second": {"r²SCAN+rVV10": -3.2, "HSE06-D3(BJ)": -5.2, "rev-vdW-DF2": -3.8, "RPBE": -11.6}, "spread_in_decades": 2.0}, {"celsius": 600, "log10_per_second": {"r²SCAN+rVV10": -1.2, "HSE06-D3(BJ)": -2.4, "rev-vdW-DF2": -1.6, "RPBE": -6.3}, "spread_in_decades": 1.2}]}, {"of": "From the adsorbed complex over the saddle. The molecule can desorb instead, so this doesn't rank gases by how readily they react.", "rates": [{"celsius": 25, "log10_per_second": {"r²SCAN+rVV10": -6.0, "HSE06-D3(BJ)": -8.7, "rev-vdW-DF2": -5.9, "RPBE": -13.8}, "spread_in_decades": 2.8}, {"celsius": 250, "log10_per_second": {"r²SCAN+rVV10": 1.9, "HSE06-D3(BJ)": 0.3, "rev-vdW-DF2": 1.9, "RPBE": -2.6}, "spread_in_decades": 1.6}, {"celsius": 600, "log10_per_second": {"r²SCAN+rVV10": 6.0, "HSE06-D3(BJ)": 5.1, "rev-vdW-DF2": 6.0, "RPBE": null}, "spread_in_decades": 0.9}]}, {"of": "Backwards from the path's end over the saddle.", "rates": [{"celsius": 25, "log10_per_second": {"r²SCAN+rVV10": -1.1, "HSE06-D3(BJ)": -1.9, "rev-vdW-DF2": -0.8, "RPBE": -5.7}, "spread_in_decades": 1.1}, {"celsius": 250, "log10_per_second": {"r²SCAN+rVV10": 4.7, "HSE06-D3(BJ)": 4.2, "rev-vdW-DF2": 4.8, "RPBE": 2.1}, "spread_in_decades": 0.6}, {"celsius": 600, "log10_per_second": {"r²SCAN+rVV10": 7.8, "HSE06-D3(BJ)": 7.5, "rev-vdW-DF2": 7.8, "RPBE": 6.2}, "spread_in_decades": 0.3}]}]}, "states": {"about": "All of these are r²SCAN+rVV10's, unless a key names another method. An atom's number is its place in the cell, and a bonded neighbour is any atom within about 1.3 times the sum of the covalent radii, which at a saddle can be a mere contact. Energies count from the surface before the step, with any arriving gas far away. An imaginary wavenumber is from DFT's curvature along a direction that the optimiser's model gave, so its size is roughly a lower limit. Stiff vibrations are the harmonic ones above 1300 cm⁻¹, of the atoms around the reacting bonds alone. A slab's gap and edges are those of the whole thin slab at its k-points, surface states and underside included, so they aren't the material's own. Where a molecule has no bound empty level, its LUMO is a state of its box. The dipole is the whole cell's, and is positive where its positive end is on top. Bader's charges are from VASP's smooth valence density, in basins that critic2 found, and in tests lay up to 0.23 e from those of our DFT code (about 6% of Si's, and 10% of H's). ", "in_order": [{"state": "the surface before the step", "is": "a minimum", "lengths_Å": {"Ge85–N79": 1.9}, "stiff_vibrations_per_cm": [1624, 2919, 3103], "bonded_neighbours_Å": {"N79": "Si67 1.72, Si43 1.73, Ge85 1.90", "Ge85": "N94 1.82, N79 1.90, N99 1.97, F157 1.83, F158 1.83"}, "bader_charges_e": {"N79": -2.09, "Ge85": 2.38}, "gap_eV": {"r²SCAN+rVV10": 3.93, "HSE06-D3(BJ)": 4.49}, "band_edges_from_the_vacuum_eV": {"r²SCAN+rVV10": {"highest_filled": -4.73, "lowest_empty": -0.8}, "HSE06-D3(BJ)": {"highest_filled": -5.33, "lowest_empty": -0.84}}, "dipole_e_Å": 0.35}, {"state": "the arriving gas", "is": "a molecule of H₂O", "lengths_Å": {"O160–H161": 0.96}, "stiff_vibrations_per_cm": [1629, 3778, 3882], "bonded_neighbours_Å": {"O160": "H161 0.96, H162 0.96", "H161": "O160 0.96"}, "bader_charges_e": {"O160": -1.25, "H161": 0.62}, "homo_lumo_gap_eV": {"r²SCAN+rVV10": 7.19, "HSE06-D3(BJ)": 7.95}}, {"state": "the adsorbed complex", "is": "a minimum off the path, the lowest that was found with the gas whole, which may lie at another site", "energy_eV": -0.67, "lengths_Å": {"O160–H161": 0.98, "H161–F158": 1.76, "O160–H146": 1.9}, "stiff_vibrations_per_cm": [1618, 1647, 2656, 3091, 3539, 3600], "bonded_neighbours_Å": {"H146": "N140 1.03", "F158": "Ge85 1.88", "O160": "H162 0.97, H161 0.98", "H161": "O160 0.98"}, "bader_charges_e": {"H146": 0.52, "F158": -0.77, "O160": -1.33, "H161": 0.68, "sum over the atoms from the gas": -0.02}, "gap_eV": {"r²SCAN+rVV10": 4.03, "HSE06-D3(BJ)": 4.66}, "dipole_e_Å": 0.01}, {"state": "the path's start", "is": "a minimum", "energy_eV": -0.15, "lengths_Å": {"Ge85–O160": 2.11, "N79–H161": 2.86, "O160–H161": 0.97, "Ge85–N79": 2.0}}, {"state": "the saddle", "is": "a saddle", "energy_eV": 0.49, "lengths_Å": {"Ge85–O160": 1.94, "N79–H161": 1.38, "O160–H161": 1.19, "Ge85–N79": 2.32}, "angles_deg": {"H161–O160–Ge85": 79, "N79–Ge85–O160": 69, "O160–H161–N79": 144, "Ge85–N79–H161": 62}, "imaginary_wavenumber_per_cm": 1097, "stiff_vibrations_per_cm": [1577, 1635, 1691, 3079, 3139, 3224], "bonded_neighbours_Å": {"N79": "Si67 1.73, Si43 1.74, Ge85 2.32", "Ge85": "F158 1.80, F157 1.81, N94 1.85, N99 1.99, N79 2.32, O160 1.94", "O160": "H162 1.00, H161 1.19, Ge85 1.94", "H161": "O160 1.19"}, "bader_charges_e": {"N79": -2.09, "Ge85": 2.44, "O160": -1.29, "H161": 0.55, "sum over the atoms from the gas": -0.09}, "gap_eV": {"r²SCAN+rVV10": 4.03, "HSE06-D3(BJ)": 4.55}, "dipole_e_Å": 0.29}, {"state": "the path's end", "is": "a minimum", "energy_eV": -0.39, "lengths_Å": {"Ge85–O160": 1.79, "N79–H161": 1.02, "O160–H161": 2.22, "Ge85–N79": 2.89}, "stiff_vibrations_per_cm": [1627, 3041, 3254, 3347, 3403], "bonded_neighbours_Å": {"N79": "H161 1.02, Si67 1.73, Si43 1.73", "Ge85": "F158 1.77, F157 1.81, O160 1.79, N94 1.86, N99 2.07", "O160": "H162 0.98, Ge85 1.79", "H161": "N79 1.02"}, "bader_charges_e": {"N79": -1.98, "Ge85": 2.45, "O160": -1.3, "H161": 0.44, "sum over the atoms from the gas": -0.21}, "gap_eV": {"r²SCAN+rVV10": 4.18, "HSE06-D3(BJ)": 4.73}, "dipole_e_Å": 0.08}]}, "structures": {"about": "Positions in Å of the reacting groups and the atoms that hold them, with the vacuum along +z. The minima and saddles are r²SCAN+rVV10's. The slab is periodic in its plane, so two bonded atoms may be printed a cell apart.", "the path's start": "Si43 1.51 2.18 10.16; Si67 2.67 -0.19 11.57; N79 1.86 1.32 11.63; Ge85 1.48 2.10 13.44; N94 2.21 3.80 13.16; N99 -0.37 2.60 13.02; F157 2.81 1.16 14.24; F158 0.96 2.50 15.16; O160 0.45 0.33 13.92; H161 -0.16 0.06 13.21; H162 1.25 -0.30 13.71", "the saddle": "Si43 1.49 2.17 10.16; Si67 2.70 -0.22 11.55; N79 1.79 1.26 11.60; Ge85 1.40 2.21 13.68; N94 2.18 3.83 13.26; N99 -0.42 2.71 13.06; F157 2.76 1.28 14.42; F158 0.78 2.54 15.34; O160 0.45 0.52 13.51; H161 0.80 0.70 12.39; H162 1.13 -0.19 13.66", "the path's end": "Si43 1.50 2.20 10.11; Si67 2.72 -0.25 11.53; N79 1.86 1.25 11.51; Ge85 1.34 2.35 14.14; N94 2.11 3.83 13.33; N99 -0.44 2.71 13.15; F157 2.88 1.77 14.91; F158 0.65 2.94 15.65; O160 0.67 0.69 14.15; H161 0.98 1.00 11.98; H162 1.35 0.02 13.94"}, "notes_on_the_results": {"doubts": ["The path's start lies 0.52 eV above the adsorbed complex. No path up to it was converged, so a higher saddle may lie there."]}, "run_times": ["r²SCAN+rVV10 relaxation in VASP, with the learned potential PET-MAD choosing the steps (157 atoms): 821 s on 16 vCPUs (Intel Xeon).", "r²SCAN+rVV10 single point in VASP, after a rough start in RPBE, 18 runs (157 to 162 atoms): 305 to 507 s each on 32 vCPUs (AMD EPYC, Intel Xeon).", "search for the lowest product with the learned potential PET-MAD and D3(BJ), 4 runs (159 to 162 atoms): 429 to 1,056 s each on 16 vCPUs (AMD EPYC, Intel Xeon).", "r²SCAN+rVV10 relaxation in VASP, with the learned potential PET-MAD choosing the steps, 13 runs (157 to 162 atoms): 396 to 1,736 s each on 32 vCPUs (AMD EPYC, Intel Xeon).", "r²SCAN+rVV10 relaxation of a molecule in VASP, with the learned potential PET-MAD choosing the steps, 2 runs (2 to 3 atoms): 79 to 112 s each on 8 vCPUs (AMD EPYC).", "r²SCAN+rVV10 single point of a molecule in VASP, after a rough start in RPBE, 2 runs (2 to 3 atoms): 91 to 94 s each on 8 vCPUs (AMD EPYC).", "relaxations with the learned potential PET-MAD and D3(BJ) (159 atoms): 868 s on 8 vCPUs (AMD EPYC).", "search for the step's paths with the learned potential PET-MAD and D3(BJ) (162 atoms): 6,144 s on 16 vCPUs (AMD EPYC).", "starts for a second search with the learned potential PET-MAD and D3(BJ) (162 atoms): 589 s on 8 vCPUs (AMD EPYC).", "searches for saddles and their ends with a learned potential, and not DFT (162 atoms): 126 s on one shared H100.", "single points on a second search's paths with the learned potential PET-MAD and D3(BJ) (162 atoms): 189 s on 4 vCPUs (AMD EPYC).", "r²SCAN+rVV10 search for saddles and their ends in VASP, with the learned potential PET-MAD choosing the steps (162 atoms): 6,122 s on 32 vCPUs (AMD EPYC).", "first guesses at the step's saddles with the learned potential PET-MAD and D3(BJ) (162 atoms): 534 s on 16 vCPUs (AMD EPYC).", "relaxations with a learned potential, and not DFT (162 atoms): 78 s on one shared H100.", "checks of the proposed structures with the learned potential PET-MAD and D3(BJ) (162 atoms): 32 s on 8 vCPUs (AMD EPYC).", "r²SCAN+rVV10 relaxation in VASP, by BFGS steps (162 atoms): 2,599 s on 32 vCPUs (AMD EPYC).", "rev-vdW-DF2 single point in VASP, after a rough start in RPBE, 5 runs (159 to 162 atoms): 228 to 320 s each on 16 vCPUs (AMD EPYC, Intel Xeon).", "RPBE single point in VASP, after a rough start in RPBE, 5 runs (159 to 162 atoms): 191 to 273 s each on 16 vCPUs (AMD EPYC, Intel Xeon).", "HSE06-D3(BJ) single point in VASP, after a rough start in RPBE, 5 runs (159 to 162 atoms): 594 to 1,303 s each on 32 vCPUs (AMD EPYC, Intel Xeon).", "rev-vdW-DF2 single point of a molecule in VASP, after a rough start in RPBE (3 atoms): 38 s on 8 vCPUs (Intel Xeon).", "RPBE single point of a molecule in VASP, after a rough start in RPBE (3 atoms): 19 s on 8 vCPUs (Intel Xeon).", "HSE06-D3(BJ) single point of a molecule in VASP, after a rough start in RPBE (3 atoms): 25 s on 8 vCPUs (Intel Xeon).", "r²SCAN+rVV10 force constants by finite differences in VASP, 4 runs (159 to 162 atoms): 4,104 to 9,353 s each on 32 vCPUs (AMD EPYC, Intel Xeon).", "r²SCAN+rVV10 force constants by finite differences in VASP (3 atoms): 425 s on 8 vCPUs (Intel Xeon).", "search for adsorbed complexes with the learned potential PET-MAD and D3(BJ) (162 atoms): 900 s on 16 vCPUs (Intel Xeon)."]}